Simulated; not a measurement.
{"formula": "Lu4Zr3O12", "space_group": "P1", "property": "point defect", "of": {"defect": "O vacancy", "site": ["O", "1a", 0.5707, 0.1211, 0.4586]}, "method": {"name": "DD-RSH-CAM supercell at one k-point, with the atoms held where r²SCAN left them after a search in PBEsol, and corrected for its size", "program": "VASP 6.6.1, with our DFT code for the band gap and the permittivities, and pydefect 0.10.1 for the correction", "known_error": "Seven anion vacancies' levels were 0.2 eV from measured ones on average."}, "notes": ["The remaining notes are on the crystal's structure and ground state.", "The gap in r²SCAN is typically 20 to 30% too narrow, by our tests."], "caution": "Some of these results are doubtful; see the notes after them.", "values": {"host_band_gap_eV": 7.23, "stable_charges": [2, 1, 0, -1, -2], "further_charges_may_be_stable": true, "transition_levels": [{"charges": "+2/+1", "above_valence_band_eV": 4.67, "below_conduction_band_eV": 2.56}, {"charges": "+1/0", "above_valence_band_eV": 5.1, "below_conduction_band_eV": 2.13}, {"charges": "0/-1", "above_valence_band_eV": 6.05, "below_conduction_band_eV": 1.18}, {"charges": "-1/-2", "above_valence_band_eV": 6.25, "below_conduction_band_eV": 0.98}]}, "structure": {"cell": {"a": 6.299, "b": 6.316, "c": 6.323, "alpha": 99.11, "beta": 99.59, "gamma": 99.35}, "sites": [["Lu", "1a", 0, 0, 0], ["Lu", "1a", 0.0888, 0.5499, 0.2497], ["Lu", "1a", 0.5334, 0.2961, 0.1751], ["Lu", "1a", 0.7014, 0.8251, 0.469], ["Zr", "1a", 0.2505, 0.0791, 0.5487], ["Zr", "1a", 0.3924, 0.6916, 0.8607], ["Zr", "1a", 0.7807, 0.3843, 0.7216], ["O", "1a", 0.0733, 0.5954, 0.9026], ["O", "1a", 0.2138, 0.256, 0.2942], ["O", "1a", 0.3155, 0.7618, 0.544], ["O", "1a", 0.3358, 0.0069, 0.9359], ["O", "1a", 0.4482, 0.3698, 0.7642], ["O", "1a", 0.4697, 0.6304, 0.1752], ["O", "1a", 0.5707, 0.1211, 0.4586], ["O", "1a", 0.7136, 0.7542, 0.8036], ["O", "1a", 0.817, 0.5025, 0.442], ["O", "1a", 0.8163, 0.2733, 0.0268], ["O", "1a", 0.9744, 0.125, 0.6782], ["O", "1a", 0.9806, 0.8699, 0.2945]], "relaxed_in": "r²SCAN", "starting_structure": "a guess, made by putting other elements into another crystal's structure, and relaxing or resizing it with learned potentials"}, "ground_state": {"method": "r²SCAN", "program": "our DFT code", "energy_above_hull_meV_per_atom": 0, "magnetic_order": "none"}, "notes_on_the_results": {"notes": ["Charges from +2 to −4 were calculated, in a supercell of 76 atoms whose images lie 9.6 Å apart. There, at one mean-value k-point, away from Γ, VASP relaxed 19 defect structures with PBEsol, and then, with r²SCAN, the best at each charge that the defect held. A relaxation stops, often at its first step in the second functional, once it is predicted to gain under 4 meV more in the first or 8 meV in the second, and that gain is counted. One that runs out of steps may have up to 50 meV left. The size correction (after Kumagai and Oba) uses a static permittivity of 19 to 23 by axis. Of three sites it is on the one that is lowest at a charge of +2, by 0.23 and 0.59 eV in PBEsol. Its other charges were started only there, and on another site its levels may differ. Of the twelve sites that O has, only three were calculated.", "VASP then ran DD-RSH-CAM on seven of the defect's structures and on the perfect cell, with the atoms held. Those are the states that were stable in r²SCAN or might become so, and the hybrid hasn't tested any other charge. The valence-band top is the perfect cell's highest level, moved by r²SCAN's step from its k-point to the true top, and the gap of 7.2 eV is DD-RSH-CAM's by our DFT code. DD-RSH-CAM's share of exact exchange falls from 100% at short range to 23% at long range, which is the inverse of the crystal's electronic permittivity, and is half way between at 0.3 Å. Where a band edge is made of d levels whose shell isn't full, DD-RSH-CAM's gap can be far too wide: by 1 to 3 eV in the monoxides from MnO to NiO (Liu et al., 2020, J. Phys.: Condens. Matter 32, 015502). In our tests it is 0.7 eV too wide in TiO₂, whose shell is empty, and in LiCoO₂, whose cobalt has no moment, it is 6.5 eV where HSE06 gives 4.2.", "The study in r²SCAN has these doubts. A charge more negative than −2 would be unusual for this defect, and isn't counted. Whether a charge more negative than −2 is stable isn't known, since that turns on an energy that this method can't give. The hybrid ran only on its structures, so a level beside a charge of −3 isn't settled here either.", "As the Fermi level rises through the gap, the defect's charge seems to go from +2 to +1, then 0, then −1, then −2, then −3, then −4. (+2/+1) lies 4.67 eV above the valence-band top and 2.56 eV below the conduction-band bottom. (+1/0) lies 5.10 eV above the valence-band top and 2.13 eV below the conduction-band bottom. (0/−1) lies 6.05 eV above the valence-band top and 1.18 eV below the conduction-band bottom. (−1/−2) lies 6.25 eV above the valence-band top and 0.98 eV below the conduction-band bottom. (−2/−3) isn't settled, and came out 6.51 eV above the valence-band top and 0.72 eV below the conduction-band bottom. (−3/−4) isn't settled, and came out 6.75 eV above the valence-band top and 0.48 eV below the conduction-band bottom.", "Counting from the valence-band top, the study from r²SCAN's energies, in HSE06's gap of 6.0 eV, has (+2/+1) at 3.77 eV; (+1/0) at 4.20 eV; (0/−1) at 5.00 eV; (−1/−2) at 5.24 eV; (−2/−3) at 5.49 eV; (−3/−4) at 5.67 eV. That puts (+2/+1) 2.18 eV, (+1/0) 1.76 eV, (0/−1) 0.96 eV, (−1/−2) 0.71 eV, (−2/−3) 0.46 eV and (−3/−4) 0.29 eV below HSE06's conduction-band bottom. Not all of that study's levels are settled.", "At a charge of +2, its 2 nearest Lu (at first 2.17 to 2.25 Å away) move by 0.1 to 0.4 Å outwards, its 2 nearest Zr (at first 2.17 to 2.23 Å away) move about 0.2 Å outwards, and its 2 nearest O (at first 2.59 to 2.64 Å away) move about 0.2 Å inwards. At a charge of +1, with one unpaired electron and 64% of the atoms' spin on two Lu and two Zr, its 2 nearest Lu (at first 2.17 to 2.25 Å away) move by up to 0.2 Å outwards, its 2 nearest Zr (at first 2.17 to 2.23 Å away) move about 0.1 Å outwards, and its 2 nearest O (at first 2.59 to 2.64 Å away) move about 0.1 Å inwards. At a charge of 0, its 2 nearest Lu (at first 2.17 to 2.25 Å away) move by under 0.05 Å on average, its 2 nearest Zr (at first 2.17 to 2.23 Å away) move by under 0.05 Å on average, and its 2 nearest O (at first 2.59 to 2.64 Å away) move about 0.05 Å inwards. At a charge of −1, with one unpaired electron and 68% of the atoms' spin on three Zr and one Lu, its 2 nearest Lu (at first 2.17 to 2.25 Å away) move about 0.05 Å inwards, its 2 nearest Zr (at first 2.17 to 2.23 Å away) move about 0.05 Å inwards, and its 2 nearest O (at first 2.59 to 2.64 Å away) move about 0.05 Å inwards. At a charge of −2, its 2 nearest Lu (at first 2.17 to 2.25 Å away) move about 0.05 Å inwards, its 2 nearest Zr (at first 2.17 to 2.23 Å away) move about 0.05 Å inwards, and its 2 nearest O (at first 2.59 to 2.64 Å away) move by under 0.05 Å on average.", "At a charge of −3 or −4 the defect has more electrons than its kind usually holds. The extra electrons may be trapped on the host's atoms beside it, and no run shows whether they would be lower if trapped far away.", "In r²SCAN another spin lay about as low at a charge of −4. The hybrid wasn't run with that spin, so such a charge may be more stable than it seems here.", "The charge −1 is stable by only 0.10 eV, which is within this method's error, so it may not be stable at all. In the study in r²SCAN, the last electron at a charge of −2 is bound hardly more deeply, if at all, than one that traps itself in the perfect crystal, which gains 0.72 eV with its self-interaction avoided. So it may belong or pass to the host, and that charge may not be stable.", "Another form of this crystal is 2 meV per atom lower, so this one may be unstable to a distortion that this supercell can't hold."]}, "run_times": {"this_property": ["Our DFT code, r²SCAN DFPT permittivity and Born charges with their ground state (19 atoms, 48 k-points, further k-points of its own for the field's response): 25 s on 16 vCPUs (AMD EPYC).", "Our DFT code, RPA@r²SCAN dielectric matrix at one q-point with its ground state (19 atoms, 2 k-points, 1,002 empty bands, 150 eV screening cutoff): 35 s on 16 vCPUs (Intel Xeon).", "Our DFT code, DD-RSH-CAM single point (19 atoms, 3×3×3 k-mesh): 2.6 min on 16 vCPUs (Intel Xeon).", "Our DFT code, DD-RSH-CAM's screened stand-in single point with band energies (19 atoms, 3×3×3 k-mesh, bands at 9 k-points): 5.0 min on 16 vCPUs (Intel Xeon).", "Our DFT code, r²SCAN single point (19 atoms, 48 k-points): 23 s on 4 vCPUs (AMD EPYC).", "Our DFT code, HSE06 single point with band energies (19 atoms, 3×3×3 k-mesh, bands at 9 k-points): 3.9 min on 16 vCPUs (AMD EPYC).", "Our DFT code, r²SCAN single point with band energies (19 atoms, 100 k-points, bands at 4 k-points): 18 s on 16 vCPUs (AMD EPYC).", "Our DFT code, r²SCAN DFPT Γ-point phonons, permittivity and Born charges with their ground state (19 atoms, 48 k-points, further k-points of its own for the field's response): 88 s on 16 vCPUs (AMD EPYC).", "pydefect, finite-size charge corrections, 31 runs: 2 to 3 s each on 4 vCPUs, summing to 77 s.", "Its runs, timed or not, include those on the perfect crystal, and the semilocal search for the defect's structures."]}}